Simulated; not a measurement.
{"formula": "Mg2AgIn", "space_group": "Pmm2", "property": "plasma frequency and Fermi velocity", "method": {"name": "r²SCAN", "program": "The DFT code and BoltzTraP2 26.3.1", "known_error": "In our tests on 28 metals, its plasma frequencies missed the measured ones by 13% in the median and were mostly too high, most of all in the magnets Fe and FeSn, at 1.7 and 2.6 times the measured."}, "notes": ["BoltzTraP2 interpolated the bands from 2760 irreducible k-points. The sums over the Fermi surface are at 300 K, without spin–orbit coupling. The plasma frequency is Drude's, unscreened. All electrons are taken to have one mean free path λ, which isn't calculated. Correlations that make electrons heavier are left out."], "caution": "The crystal's structure or ground state is in some doubt; see the notes after the results.", "values": {"plasma_frequency_eV": 6.56, "rms_fermi_velocity_1e5_m_per_s": 10.9, "resistivity_times_mean_free_path_1e-16_ohm_m2": 13.1, "lowest_plasma_frequency_eV": 5.94, "highest_plasma_frequency_eV": 7.21, "resistivity_times_mean_free_path_along_best_axis_1e-16_ohm_m2": 11.6, "resistivity_times_mean_free_path_along_worst_axis_1e-16_ohm_m2": 15.2}, "structure": {"cell": {"a": 3.213, "b": 4.842, "c": 5.187}, "sites": [["Mg", "1a", 0, 0, 0], ["Mg", "1b", 0, 0.5, 0.3658], ["Ag", "1c", 0.5, 0, 0.4973], ["In", "1d", 0.5, 0.5, 0.8529]], "relaxed_in": "r²SCAN", "starting_structure": "a calculated one from the Alexandria database"}, "ground_state": {"method": "r²SCAN", "program": "dft", "energy_above_hull_meV_per_atom": 27, "magnetic_order": "none"}, "notes_on_the_results": {"notes": ["The plasma frequency is 7.21 eV along a, 6.46 along b and 5.94 along c, with a root mean square of 6.56. On their own k-mesh, these sums have 0.28 states per eV and atom at the Fermi level.", "The resistivity times λ is 11.6 × 10⁻¹⁶ Ω m² along a, 12.9 along b and 15.2 along c, with a harmonic mean of 13.1.", "The remaining notes are on the crystal's structure and ground state.", "Another structure of this formula, one from Alexandria in space group P4/mmm, lies 10 meV per atom below the crystal."]}, "run_times": {"this_property": ["r²SCAN single point with band energies, 5 runs (4 atoms, 540 k-points): from 11 s (bands at 168 k-points) to 22 s (bands at 320 k-points) on 4 vCPUs (AMD EPYC), summing to 92 s.", "r²SCAN single point with band energies, 2 runs (4 atoms, 540 k-points): 12 s (bands at 1,050 k-points) and 20 s (bands at 2,760 k-points) on 16 vCPUs (AMD EPYC).", "BoltzTraP2, band interpolation and Boltzmann transport, 4 runs (4 atoms, 4 bands): from 6 s (168 irreducible k-points) to 46 s (2,760 irreducible k-points) on 4 vCPUs (AMD EPYC), summing to 68 s.", "Together these used 19 vCPU-minutes."]}}